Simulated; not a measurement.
{"film": "amorphous Al–Sn–Zn oxide (Al:Sn:Zn = 1:2:4)", "defect": "one added H", "series": "Added H atoms in amorphous Al–Sn–Zn oxide (Al:Sn:Zn = 1:2:4), from site to site", "method": "Plane-wave PAW DFT in our DFT code, at the one k-point (¼, ¼, ¼) and at the film's own fixed lattice. r²SCAN found the structures, with the middle of a smooth cutoff at 330 eV in the searches and then at 540 eV. HSE06, DD-PBE0 and HISS are single points at those structures, at 510 eV. DD-PBE0 has 1/ε∞ = 0.287 of exact exchange, by the film's calculated ε∞, and HISS is a double range-separated hybrid. An even number of electrons was relaxed without spin, and then tested for a lower magnetic state in r²SCAN, but in the hybrids only at saddles with a narrow gap. \"HSE06, relaxed\" is no single point, but has each structure converged again in HSE06. At each charge DFT relaxed starting structures about the site, and for a full shell that stayed there a learned potential proposed more. The lowest form at the site was taken, which needn't be the lowest in the cell. Where hops were searched, it then settled, step by step, into any lower minimum that it reaches with its electrons kept, either over less than 0.2 eV or, if that minimum is no hop away, by a way no higher than its lowest hop. Values are for the settled form unless they say otherwise. H was searched throughout one sphere, of radius 3.5 Å about an O, so its forms lie at different places. At +1 it's a hydroxyl. At −1 it was searched as H⁻ on metal, and separately as a hydroxyl beside two electrons that metals trap within 4.2 Å of the H, and a level takes the lower of those in each method unless it says otherwise. That second search mostly began by drawing two metals together as the O between them made way, or by making room for a lone pair on any Sn, Sb or Ge. It had no learned potential, hops or settling, so how fast its form arises is unknown, and charge 0 wasn't started from it. A formation energy has the Fermi level at the conduction edge, counts O from ½O₂ and H from ½H₂ at rest, and has Kumagai and Oba's correction for a charge's images. A level (q/q′) is the Fermi level at which those charges tie. Levels are counted from the same method's conduction edge in the perfect cell, with its atoms at rest, so a negative one is in the gap and a positive one in the band. That edge is at Γ, from a 2×2×2 mesh. Electrons that spread over more than a quarter of the atoms are the band's, and give no value. Atoms' shares and charges, lengths and harmonic wavenumbers are r²SCAN's. A free energy adds the ideal gas and three modes for each atom that comes or goes, and no other change in the film's vibrations or edges. To see whether the glass itself had relaxed, each full shell's form was undone, with any missing O put back in the best of up to 25 holes. A form one hop away wasn't, and may include such a gain. It's the end of one of the lowest few hops, and others may end lower. A metal counts as bonded to O and to H within 2.35 and 2.2 Å for Al, 2.6 and 2.35 Å for Sn and 2.5 and 2.25 Å for Zn. A bond to O is broken or made if it passes that by 0.15 Å on both sides. Coordinates are in Å from the O, the vacant site, the H or the middle of two H.", "film's_making": "The film is modelled by 6 cubic and periodic cells of 165 atoms, with no surface and no hydrogen of their own. They're fully oxidised (Al at +3, Sn at +4, Zn at +2), so no cation dopes them, and they have no carriers. A learned potential cooled each from a melt, at 30 K/ps from 1,900 to 700 K, at no pressure. Its cations began mixed at random, and cells so small can't show whether they would separate. r²SCAN relaxed the cells to zero pressure, though a cube keeps a shear stress, mostly of 1 to 2 GPa, and aged them: it put a vacancy (neutral, and +2) or a proton at each O, or a hydride beside each metal atom, relaxed, undid that and relaxed again, and kept forms that were over 0.04 eV lower with no O–O or metal–metal bond. A wider search can still find lower ones. A sputtered or ALD film isn't made so, and its structure may differ.", "known_errors": "A random sample of defects was repeated, across some tens of amorphous oxides of In or Sn with various other cations. At the same structures, 34 r²SCAN levels differed in VASP by 0.03 eV, and 70 formation energies by 0.05 (root mean squares; 2 and 4% of the gap). From each method's conduction edge, 136 levels lay on average 0.53 eV higher in r²SCAN than in the RPA with G₀W₀'s edge, and 0.38 higher in HSE06 (20 and 14% of G₀W₀'s gap). DD-PBE0's and HISS's differed from the RPA's by 2 and 4% of it (root mean squares), though their gaps are 19 and 23% wider. None of those was a one-electron level, or that of a hydroxyl's own search. At 16 sites in ten oxides with other cations than In, Ga and Zn, about 50% more starts were added to r²SCAN's search for a hydroxyl at −1. Fourteen kept their energy within 0.05 eV. One came out 0.09 eV higher, and one 0.74 lower, which lowers its level by about a third of r²SCAN's gap. The following tests are of the same methods in amorphous In–Ga–Zn oxides. At 34 sites r²SCAN's search was repeated with twice the effort and another seed. Of their 60 forms, 49 kept their energy within 0.05 eV. Seven came out lower, by up to 0.4 eV (about 30% of r²SCAN's gap), and four higher, by up to 0.75. Forms in five compositions were relaxed again in cells eight times as large, in r²SCAN at the lower cutoff and with no new search. Some bare vacancies then gave their electrons to the band, and fell by 0.4 to 1.5 eV (30% of r²SCAN's gap or more), so the small cell can hold forms that a film wouldn't. They were all three neutral ones whose filled level lay within 0.3 eV of the conduction edge, three of 13 from there to 0.7, and seven of nine at +1 within 0.6, but none of 13 deeper forms. With electrons kept at the defect, 39 levels moved by 0.05 eV (root mean square; 4% of that gap), and 81 formation energies by 0.06, but 20 others, in which more than five atoms move over 0.5 Å, by 0.18 (15%). Those tests were made before the hydroxyl was searched at −1. With about twice the starts its energy stayed within 0.05 eV at 17 of 24 sites, fell at six, by up to 0.3 eV (about 25% of r²SCAN's gap), and rose at one, by 0.4. A site then also starts from the whole cell's other minima, which lowered about one in eight, by a median of 0.3 eV and up to 1.2. Others may be missed by as much. In cells eight times as large, 20 forms with two electrons trapped beside one H were relaxed again too. Five of the nine whose filled level lay over r²SCAN's conduction edge or within 0.3 eV of it gave them to the band, but none of 11 deeper ones. With their electrons kept, their levels moved by 0.05 eV (root mean square; 3% of r²SCAN's gap). With the hydroxyl, 13 r²SCAN levels differed in VASP by 0.02 eV (2% of the gap), and 11 lay on average 0.57 eV over the RPA's, HSE06's 0.36 over, DD-PBE0's 0.04 under and HISS's 0.06 over (19, 12, 1 and 2% of G₀W₀'s gap). The correction for images puts its whole charge at the H, which by a model of two point charges lowers its level by about 0.02 eV.", "lab_check": "Nothing that this method gives for defects in this film has been checked against measurements. Against six measured amorphous oxides with Sn or Mg, HSE06's gaps were on average 31% too narrow, and HISS's and DD-PBE0's 12 and 15% off (root mean squares). What follows is of the same method in oxides of In, Ga and Zn alone. We found no measured thermodynamic level or formation energy of this defect in an amorphous film, so those and their trends with composition are unchecked. r²SCAN and HSE06 make H a shallow donor in crystalline ZnO, In₂O₃ and β-Ga₂O₃, as H or muonium is observed to be, while DD-PBE0 and HISS put its (+1/−1) level 0.3 eV under β-Ga₂O₃'s conduction edge. In dense amorphous InGaZnO₄ each method makes the lowest H⁺ stabler than the lowest H⁻ up to the conduction edge, in all eight cells, and in HSE06 no neutral atom was stable at any of 58 sites, as measured carriers and muons imply. A hydroxyl beside two trapped electrons, which was searched after that check, is stabler than the cell's lowest H⁺ at the edge in one of them in DD-PBE0 and HISS, and in none in r²SCAN or HSE06. With no bar set, H⁻'s filled level there (at the 50 or so sites where it stood out from the valence band) was on average 27% shallower in HSE06 than a measured state that grows with H but may be OH's, and 3 to 6% deeper in HISS and DD-PBE0. Five of hydrogen's harmonic wavenumbers in crystalline ZnO and In₂O₃ were 5.3% from measured ones in r²SCAN (root mean square, with the stretches' anharmonicity taken out), which just misses our bar of 5%. HSE06's gap of amorphous InGaZnO₄ is 21% under measured ones, and DD-PBE0's and HISS's are 8 to 9% over.", "cell": {"atoms": "Al10 Sn20 Zn40 O95", "side_Å": 12.59, "film's_density_g/cm³": 5.56}, "site": "cell 4, site 122, an O that was chosen at random, apart from its cell's others", "cell's_gap_eV": {"r²SCAN": 1.6, "HSE06": 2.72, "DD-PBE0": 3.79, "HISS": 3.67, "HSE06, relaxed": 2.78}, "calculated_static_permittivity_in_the_correction": 12.4, "charges": [{"charge": "+1", "starting_structures": "62, of which 9 went to another place or bonding", "hydrogen_is": "a hydroxyl", "hydrogen": [{"nearest_O_Å": 0.967, "next_O_Å": 2.35, "between_those_O_Å": 3.27, "nearest_O's_metals": "Zn at 1.99 Å (4 O), Zn at 2.15 Å (5 O), Zn at 2.16 Å (5 O)", "Bader_charge_e": 0.57}], "from_the_chosen_site_Å": 2.92, "film's_change": {"furthest_move": "Zn by 0.92 Å", "move_over_0.5_Å": "1 Zn", "bonds_broken": "1 Zn–O", "bonds_made": "1 Zn–O"}, "atoms_within_3.5_Å_xyz": "H 0.00 0.00 0.00; O -0.32 0.21 0.89; O 0.30 -1.28 -1.96; Zn 0.95 -0.32 2.32; Zn -2.44 -0.20 0.90; O 2.24 -1.42 0.18; Zn -0.63 -2.52 -0.56; Zn -1.16 2.16 1.31; Zn 0.77 0.63 -2.62; O -2.34 -1.75 -0.25; O -2.56 1.61 -0.15; Zn -1.79 1.91 -1.84; O 0.20 2.53 -2.18; O -1.30 0.47 -3.05; Zn 3.34 0.17 -0.39; Zn 1.92 2.46 1.34; Sn 2.12 -2.11 -1.69", "H's_wavenumbers_cm⁻¹": [3707, 811, 674], "formation_energy_eV": {"r²SCAN": -0.86, "HSE06": -0.71, "DD-PBE0": -0.29, "HISS": -0.44, "HSE06, relaxed": -0.66}, "of_which_the_images'_correction_in_r²SCAN_eV": 0.13}, {"charge": "0", "searched_without": "any start from the hydroxyl beside trapped electrons, which with one electron may be a form too, and the lowest", "starting_structures": "2, of which 2 gave electrons to the conduction band", "no_form": "r²SCAN found none here, and the hybrids weren't tried."}, {"charge": "−1", "searched_as": "H⁻ on metal", "starting_structures": "45, of which 10 went to another place or bonding and 15 gave electrons to the conduction band", "hydrogen_is": "H on metal", "hydrogen": [{"nearest_O_Å": 2.284, "its_metals": "Zn at 1.60 Å (3 O), Zn at 1.71 Å (3 O)", "Bader_charge_e": -0.41}], "from_the_chosen_site_Å": 2.3, "film's_change": {"furthest_move": "O by 1.44 Å", "move_over_0.5_Å": "3 O and 1 Zn", "bonds_broken": "2 Zn–O", "bonds_made": "1 Sn–O and 2 Zn–O"}, "atoms_within_3.5_Å_xyz": "H 0.00 0.00 0.00; Zn -0.07 1.39 -0.79; Zn -1.17 -0.12 1.24; O 0.18 -1.45 1.76; O 1.34 -0.99 -2.16; O -2.05 1.51 -1.00; Zn 0.18 -2.74 0.25; O 0.13 2.97 0.37; O 0.88 1.55 -2.48; Zn 1.56 -0.29 2.66; O 2.79 1.38 -0.25; O -2.90 -1.01 0.68; O 0.41 1.23 2.98; Zn 1.42 2.42 1.72; O -2.17 1.34 2.11; Zn -1.96 2.73 0.51; Sn 2.64 0.62 -2.09", "H's_wavenumbers_cm⁻¹": [1741, 1093, 432], "highest_filled_Kohn–Sham_level_with_over_8%_on_H,_where_near_or_over_the_valence_edge_eV": {"r²SCAN": -1.25, "HSE06": -2.26, "DD-PBE0": -3.3, "HISS": -3.1, "HSE06, relaxed": -2.28}, "formation_energy_eV": {"r²SCAN": 1.61, "HSE06": 1.48, "DD-PBE0": 1.0, "HISS": 1.03, "HSE06, relaxed": 1.44}, "of_which_the_images'_correction_in_r²SCAN_eV": 0.07, "to_add_for_a_free_energy_eV": {"for its H, against 0.05 bar of H₂": {"100 °C": 0.31}}}, {"charge": "−1", "searched_as": "a hydroxyl beside two trapped electrons", "starting_structures": "106, of which 17 went to another place or bonding, 42 gave electrons to the conduction band and 12 trapped their charge elsewhere in the film", "hydrogen_is": "a hydroxyl", "hydrogen": [{"nearest_O_Å": 0.967, "next_O_Å": 2.23, "between_those_O_Å": 2.91, "nearest_O's_metals": "Zn at 1.93 Å (4 O), Zn at 1.95 Å (5 O)", "Bader_charge_e": 0.57}], "trapped_electrons": {"of_the_highest_filled_level": "Sn with 3 O has 25% (and gains 1.04 e), Zn with 4 O has 4% (and gains 0.05 e), Zn with 4 O has 4% (and gains 0.00 e)", "closest_of_those_metals": "Sn–Zn at 2.87 Å, against 3.49 in the perfect film"}, "from_the_chosen_site_Å": 2.32, "film's_change": {"furthest_move": "O by 1.47 Å", "move_over_0.5_Å": "9 O, 1 Sn and 4 Zn", "bonds_broken": "3 Sn–O and 5 Zn–O", "bonds_made": "4 Sn–O and 8 Zn–O"}, "atoms_within_3.5_Å_xyz": "H 0.00 0.00 0.00; O 0.40 -0.34 0.81; O -1.28 1.82 -0.15; Zn -0.78 0.45 2.14; Zn 0.64 -2.24 0.54; O 1.78 -0.55 -1.62; Zn 0.39 2.64 -0.66; O -2.56 -0.38 1.23; Sn 3.03 0.59 -0.43; O -0.79 1.00 -2.87; Sn -3.10 0.92 -0.26; O -2.73 -0.71 -1.61; O 1.84 2.07 -1.73; O -1.14 -3.09 -0.06; Sn 1.18 0.73 -3.17; Zn -2.76 -2.10 0.36", "H's_wavenumbers_cm⁻¹": [3709, 904, 669], "trapped_electrons'_Kohn–Sham_level_eV": {"r²SCAN": -0.88, "HSE06": -1.65, "DD-PBE0": -2.63, "HISS": -2.28, "HSE06, relaxed": -1.68}, "formation_energy_eV": {"r²SCAN": 0.08, "HSE06": -0.02, "DD-PBE0": -0.44, "HISS": -0.21, "HSE06, relaxed": -0.14}, "of_which_the_images'_correction_in_r²SCAN_eV": 0.09, "relaxed_at_+1,_in_r²SCAN_at_the_lower_cutoff": {"over_the_form_given_at_+1_eV": 0.39, "film's_furthest_atom_from_its_first_place_Å": 0.98}}], "level_(+1/−1)_from_the_conduction_edge_eV": {"r²SCAN": 0.47, "HSE06": 0.34, "DD-PBE0": -0.07, "HISS": 0.12, "HSE06, relaxed": 0.26}, "that_level_with_each_form_at_−1_eV": {"searched as H⁻ on metal": {"r²SCAN": 1.23, "HSE06": 1.09, "DD-PBE0": 0.64, "HISS": 0.74, "HSE06, relaxed": 1.05}, "searched as a hydroxyl beside two trapped electrons": {"r²SCAN": 0.47, "HSE06": 0.34, "DD-PBE0": -0.07, "HISS": 0.12, "HSE06, relaxed": 0.26}}, "stable_charge_at_the_conduction_edge,_before_any_hop": {"r²SCAN": "+1", "HSE06": "+1", "DD-PBE0": "−1", "HISS": "+1", "HSE06, relaxed": "+1"}, "those_methods_agree_on_it": false, "notes": ["In the second form at −1, a start whose charge was trapped further off, and so doesn't count as this defect's, lay 0.6 eV lower in the search."], "note_on_the_runs": "A run of rough relaxations has up to four, with the time of all and the steps of the longest.", "run_times": ["rough r²SCAN relaxations of a search, in our DFT code, 62 runs (165 to 166 atoms): 94 to 2,082 s each on 4 vCPUs (AMD EPYC, Intel Xeon).", "relaxations with a learned potential, and not DFT, 2 runs (166 atoms): 4 s each on one shared H100.", "r²SCAN relaxation and single point, in our DFT code, 5 runs (165 to 166 atoms): 155 to 321 s each on 8 vCPUs (AMD EPYC, Intel Xeon).", "single points in HSE06, DD-PBE0, HISS, with the search for lower states, in our DFT code, 4 runs (165 to 166 atoms): 38 to 44 s each on one H100.", "HSE06 relaxation and single point, in our DFT code, 4 runs (165 to 166 atoms): 21 to 29 s each on one H100.", "r²SCAN force constants by finite differences, in our DFT code, 3 runs (166 atoms): 180 to 952 s each on 8 vCPUs (AMD EPYC, Intel Xeon).", "the molecule H₂ in each method, in our DFT code (2 atoms): 43 s on one H200.", "single points in r²SCAN, HSE06, DD-PBE0, HISS, with the search for lower states, in our DFT code (165 atoms): 110 s on one H100.", "single points in HSE06, with the search for lower states, in our DFT code (165 atoms): 36 s on one H100."]}